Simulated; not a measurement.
{"formula": "ThOTe", "space_group": "P4/nmm", "property": "relaxed structure and ground state", "method": {"name": "rVV10", "program": "VASP 6.6.1", "in_general": "The crystal is relaxed with density functional theory in VASP, a plane-wave PAW code, using rVV10, a nonlocal van der Waals functional, with spin. DFT starts from a learned potential's guess (PET-MAD or PET-OMat) where that lies near the starting structure, and from the starting structure too where the guess goes far. A few collinear magnetic orders are tried wherever a moment survives, and the relaxation keeps the starting symmetry unless such an order lowers it. All this is at 0 K, for perfectly ordered crystals, without zero-point energy, spin–orbit coupling or a Hubbard U. VASP gives the energies, forces and stresses, and our own optimiser moves the atoms and the cell, with the stress corrected for the finite cutoff.", "caveats": ["Spin–orbit coupling, which is left out, may narrow or close this gap. In our tests on 257 tellurides, pooled over methods from PBE and r²SCAN to hybrids and G₀W₀, it took 0.2 eV off the gap in the median, and up to 0.6."]}, "notes": ["Thorium has no stable isotope, so this crystal is radioactive."], "values": {"volume_Å3_per_atom": 22.65, "density_g_per_cm3": 9.18, "formation_energy_eV_per_atom": -2.722, "band_gap_eV": 0.41, "least_direct_gap_eV": 0.41, "magnetic_order": "none"}, "structure": {"origin_choice": 2, "cell": {"a": 4.173, "c": 7.803}, "sites": [["Th", "2c", 0.25, 0.25, 0.1665], ["O", "2a", 0.75, 0.25, 0], ["Te", "2c", 0.25, 0.25, 0.6379]], "relaxed_in": "rVV10", "starting_structure": "a measured one from the Crystallography Open Database", "before_relaxation": {"space_group": "P4/nmm", "origin_choice": 2, "cell": {"a": 4.128, "c": 7.558}, "sites": [["Th", "2c", 0.25, 0.25, 0.1708], ["O", "2a", 0.75, 0.25, 0], ["Te", "2c", 0.25, 0.25, 0.6348]]}}, "measured": ["Measured at an unlisted temperature: a = 4.128 Å and c = 7.558 Å (Beck and Dausch, Zeitschrift für anorganische und allgemeine Chemie 571, 162, 1989; COD 1539644). The relaxed volume is 5.5% larger. In the measured cell, the relaxed fractional coordinates put every atom within 0.04 Å of its measured place."], "notes_on_the_results": {"notes": ["Relaxed ThOTe: space group P4/nmm, 6 atoms in the primitive cell, 22.65 Å³ per atom, 9.18 g/cm³", "Neighbours: Th has 4 O at 2.46 Å and 5 Te (4 at 3.32 and 1 at 3.68 Å) [1 more Te at 4.12 Å]. O has 4 Th at 2.46 Å. Te has 5 Th (4 at 3.32 and 1 at 3.68 Å). The shortest Th–Th distance is 3.93 Å.", "DFT ends in this structure both from the starting structure and from a learned potential's guess.", "Formation energy: −2.722 eV per atom, from fcc Th (space group Fm-3m), O₂ molecules and trigonal Te (space group P3_121).", "Magnetism: no moments survive from a start with parallel spins.", "Band gap (rVV10): 0.41 eV, direct, at Γ. Spin–orbit coupling, which is left out, may narrow or close this gap. In our tests on 257 tellurides, pooled over methods from PBE and r²SCAN to hybrids and G₀W₀, it took 0.2 eV off the gap in the median, and up to 0.6."]}, "run_times": {"this_calculation": ["VASP, rVV10 single point, 5 runs (6 atoms): from 33 s (75 k-points, spin-polarised, light settings) to 53 s (144 k-points) on 16 vCPUs, summing to 3.5 min.", "The learned potential PET-OMat, finite-difference Hessian to precondition DFT's relaxation, 3 runs (6 atoms): 8 s each on 4 vCPUs (Intel Xeon), summing to 24 s.", "VASP, rVV10 relaxation, 3 runs (6 atoms): from 80 s (75 k-points, 4 steps) to 3.3 min (64 k-points, 8 steps) on 16 vCPUs (AMD EPYC), summing to 6.9 min.", "VASP, rVV10 single point with band energies (6 atoms, 150 k-points, bands at 111 k-points): 63 s on 16 vCPUs (Intel Xeon).", "Together these used 3.1 vCPU-hours."]}}